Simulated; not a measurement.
{"formula": "AmICl", "space_group": "Pnma", "property": "relaxed structure and formation energy", "method": {"name": "r²SCAN+rVV10", "program": "dft", "known_error": "On compounds of Pa to Cm in our tests, with or without rVV10, it missed over 50 measured formation enthalpies by 0.07 to 0.08 eV per atom and 147 volumes by 2.2% on average."}, "notes": ["DFT took every step of the relaxation. No distortion of lower symmetry was looked for, except any that an order of spins or orbitals brings, so the crystal may be unstable against one.", "The values with spin–orbit coupling rest on a further run, with no atom moved and the spins started along c. All the others leave it out. With Pa to Cm we haven't tested the coupling's effect on the formation energy against measurement, and it can differ much between functionals and between programs.", "The hull is built from a list of measured and predicted phases of these elements, in the same method. Most of those were relaxed by a learned potential and then loosely by DFT, which in a few left the potential's cell as it was.", "In our tests the cohesive energies of Th to Cm missed by up to 1 eV per atom.", "The density takes Am's mass number as 243.", "Our list of phases has no other structure of this formula, so none was compared.", "Nearly all the compounds of Am from which the hull is built are copies of like elements' compounds, so a missing competing phase is likelier than usual.", "In our tests against measurement, r²SCAN bound trivalent americium too weakly, by about 0.8 eV for each Am atom, and tetravalent by 0.4. So it can make americium divalent where it really isn't.", "Americium has no stable isotope, so this crystal is radioactive.", "Its two gaps alone don't show whether spin–orbit coupling has inverted the bands.", "With spin–orbit coupling a gap in r²SCAN+rVV10 is usually too narrow, unless the bands are inverted, so it needn't be nearer the real one than the gap without.", "r²SCAN+rVV10 can choose the wrong magnetic order, or give one to a crystal that really has none."], "values": {"formation_energy_eV_per_atom": -2.151, "energy_above_hull_meV_per_atom": 0, "cohesive_energy_eV_per_atom": 3.95, "band_gap_eV": 0.97, "gap_is_direct": true, "least_direct_gap_eV": 0.97, "density_g_per_cm3": 7.71, "volume_Å3_per_atom": 29.09, "magnetic_order": "ferromagnetic", "kind_of_order_is_decided_in_this_method": true, "net_moment_μB_per_formula_unit": 7.0, "formation_energy_with_spin_orbit_eV_per_atom": -2.062, "band_gap_with_spin_orbit_eV": 0.44, "dimensions_of_bonding": 3, "is_polar": false, "nearest_neighbours_Å": {"Am–Cl": 2.97, "Am–I": 3.39}, "neighbours": {"Am": "4 Cl (2 at 2.97, 1 at 2.98 and 1 at 3.11 Å) and 5 I (2 at 3.39 and 3 at 3.42 Å)", "I": "5 Am (2 at 3.39 and 3 at 3.42 Å)", "Cl": "4 Am (2 at 2.97, 1 at 2.98 and 1 at 3.11 Å)"}, "lowest_mixture_of_other_formulas": [{"formula": "AmCl2", "space_group": "Pnma", "share_of_atoms": 0.5, "formation_energy_eV_per_atom": -2.59, "structure_is_by_analogy": true}, {"formula": "AmI2", "space_group": "Pnma", "share_of_atoms": 0.5, "formation_energy_eV_per_atom": -1.626, "structure_is_by_analogy": true}], "energy_above_that_mixture_meV_per_atom": -44}, "structure": {"cell": {"a": 8.086, "b": 4.625, "c": 9.335}, "sites": [["Am", "4c", 0.2189, 0.25, 0.125], ["I", "4c", 0.4729, 0.25, 0.8319], ["Cl", "4c", 0.3571, 0.25, 0.436]], "relaxed_in": "r²SCAN+rVV10", "before_relaxation": {"source": "a guess, made by putting other elements into another crystal's structure, with its cell estimated from like compounds, by learned potentials and a fit to DFT's volumes", "space_group": "Pnma", "cell": {"a": 8.242, "b": 4.7, "c": 9.513}, "sites": [["Am", "4c", 0.2137, 0.25, 0.1223], ["I", "4c", 0.4743, 0.25, 0.8305], ["Cl", "4c", 0.3573, 0.25, 0.437]]}}, "notes_on_the_results": {"notes": ["Through its 5 I and 4 Cl, Am shares faces with 4 Am, edges with 8 Am, and corners with 4 Am.", "The formation energy is relative to double hcp Am (antiferromagnetic in r²SCAN+rVV10, unlike the real metal), solid I₂ and Cl₂ molecules.", "The AmI₂ in the mixture lies 5 meV per atom below a measured form, which is in space group P2_1/c (COD 4031505).", "The relaxed crystal is itself among the listed phases, one built by analogy with a form of EuICl.", "The band gap is direct, at Γ. Both edges of the gap belong to the majority spin. r²SCAN puts the filled 5f levels of americium too high and the empty ones too low, so the real gap may be much wider than r²SCAN's, as it was by 1.5 to 2 eV in our tests of three dioxides."]}, "run_times": {"relaxation_and_ground_state": ["r²SCAN+rVV10 single point, 8 runs (12 atoms, spin-polarised): from 40 s to 2.0 min (both of those: 32 k-points, light settings) on 4 vCPUs (Intel Xeon), summing to 9.6 min.", "r²SCAN+rVV10 single point, 10 runs (spin-polarised): from 26 s (24 atoms, 3×3×3 k-mesh, light settings) to 5.1 min (48 atoms, 32 k-points) on 16 vCPUs (Intel Xeon), summing to 14 min.", "r²SCAN+rVV10 relaxation, 2 runs (12 atoms, spin-polarised): 41 s (60 k-points, 2 steps) and 2.1 min (45 k-points, 7 steps) on 16 vCPUs (Intel Xeon).", "r²SCAN+rVV10 single point with band energies, 3 runs (12 atoms, spin-polarised): from 36 s (32 k-points, bands at 14 k-points) to 77 s (128 k-points, bands at 87 k-points) on 16 vCPUs (Intel Xeon), summing to 2.6 min.", "r²SCAN+rVV10+SOC single point with band energies, 2 runs (12 atoms, 32 k-points): 5.2 min (bands at 14 k-points) and 15 min (with a search for the band edges over many further k-points) on 16 vCPUs (Intel Xeon).", "Together these used 11 vCPU-hours."]}}